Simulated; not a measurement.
{"formula": "Fe2Pd5Au2", "space_group": "C2/m", "property": "Mössbauer parameters", "of": {"nucleus": "197Au"}, "method": {"name": "r²SCAN", "program": "dft", "known_error": "Those of linear gold(I) were 11 to 38% too small, and those of square-planar gold(III) up to 1.9 mm/s off, most of all where the measured one is near zero. These runs use the DFT code's usual PAW data, as the ground state did."}, "notes": ["The hyperfine field rests on the calculated magnetic order, leaves out its orbital and dipolar parts, which can be as large, and isn't given as a value. It has hardly been tested at this nucleus, and may be several times off.", "Spin–orbit coupling is left out, which can move the gradients at and beside Au. In our tests it moved some heavy elements' by next to nothing, and Bi's in Bi₂Se₃ by over half.", "The gradients are those of the magnetic state, whose order, uneven filling of the orbitals or slight distortion can give a site a gradient or an asymmetry that the structure's symmetry forbids.", "The remaining notes are on the crystal's structure and ground state.", "r²SCAN puts the magnetic metals Cr, Fe and Co too low in energy beside many of their compounds, so one that has been made can seem unstable, most of all where that element is among its competing phases.", "r²SCAN can give a metal moments that are too large, or that the real one lacks, and can choose the wrong order."], "values": {"sites": {"Au": {"isomer_shift_mm_per_s": null, "quadrupole_splitting_mm_per_s": 0.86, "Vzz_1e21_V_per_m2": 8.07, "asymmetry": 0.15, "Vzz_axis": "along b", "contact_hyperfine_field_T": null}}}, "structure": {"cell": {"a": 11.939, "b": 3.82, "c": 6.249, "beta": 108.32}, "sites": [["Fe", "4i", 0.1242, 0, 0.6831], ["Pd", "2a", 0, 0, 0], ["Pd", "4i", 0.2255, 0, 0.3343], ["Pd", "4i", 0.3344, 0, 0.0063], ["Au", "4i", 0.4461, 0, 0.6617]], "relaxed_in": "r²SCAN", "starting_structure": "a calculated one from the Alexandria database"}, "ground_state": {"method": "r²SCAN", "program": "dft", "energy_above_hull_meV_per_atom": 44, "magnetic_order": "ferromagnetic"}, "notes_on_the_results": {"notes": ["The parameters are for atoms at rest. Velocities are for the γ ray of 77.3 keV. The splitting has the sign of eQVzz, for the ground level's tabulated quadrupole moment Q of +547 mb (Stone, IAEA, INDC(NDS)-0833, 2021).", "At Au the isomer shift comes out as +2.03 mm/s.", "At Au the calculation gives a contact hyperfine field of −75.9 T, counted as positive along the crystal's net spin moment.", "By Löwdin's projections in the DFT code, Au's d orbitals hold 9.70 electrons, and dxy + dx²−y² − (dxz + dyz)/2 − dz² is 0.00, with z along the axis of Vzz. These counts move charge from anions to cations, so they compare only between sites with like neighbours, and to about 0.03 electron. A positive imbalance makes Vzz more positive, but uneven p orbitals, which aren't counted, often outweigh it.", "The isomer shift is against a source in Pt, from the density at the nucleus by a straight line that is fitted to the measured shifts of 12 sites. It misses those by nearly a fifth of their range, so the shift isn't given as a value."]}, "run_times": {"this_property": ["r²SCAN single point with electric field gradients (9 atoms, 3,087 k-points, spin-polarised): 6.8 min on 16 vCPUs (Intel Xeon).", "r²SCAN single point with electric field gradients on a coarser k-mesh as a check (9 atoms, 1,470 k-points, spin-polarised): 2.3 min on 16 vCPUs (Intel Xeon).", "r²SCAN single point (9 atoms, 800 k-points, spin-polarised): 79 s on 16 vCPUs (AMD EPYC).", "Together these used 2.8 vCPU-hours."]}}